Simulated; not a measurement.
{"formula": "BaGeS3", "space_group": "P2_1/c", "property": "surface energy and band edges", "of": {"face": "(0 0 1)", "termination": "BaS, with S at 0.45 Å beneath it as cut"}, "method": {"name": "r²SCAN+rVV10 on a slab, with HSE06 for the band edges that are marked so", "program": "dft", "known_error": "In our tests on ten faces, ionisation energies were on average 0.4 eV off in HSE06 and 0.8 in r²SCAN, and up to 1.1 and 1.7 too low (MgO), and seven faces' affinities 0.3 and 0.4 eV off on average, and up to 0.9 and 1.2; the surface energy is untested."}, "notes": ["The band edges are the crystal's own, and leave out the face's states in the gap.", "The cut breaks 15.9 Ba–S (3.25 to 3.59 Å) bonds per nm², for the two new faces together.", "The slab is bare and stoichiometric. A learned potential (PET-OMat) chose its cut and starting positions, from which r²SCAN+rVV10 relaxed it, with its middle held. A reconstruction may have been missed.", "The remaining notes are on the crystal's structure and ground state.", "The gap in r²SCAN+rVV10 is typically 20 to 30% too narrow, by our tests."], "structure": {"cell": {"a": 15.248, "b": 5.764, "c": 13.397, "beta": 115.77}, "sites": [["Ba", "4e", 0.1365, 0.241, 0.106], ["Ba", "4e", 0.363, 0.7472, 0.4696], ["Ge", "4e", 0.0751, 0.6547, 0.3064], ["Ge", "4e", 0.4253, 0.1572, 0.7328], ["S", "4e", 0.0773, 0.2413, 0.8154], ["S", "4e", 0.1026, 0.7495, 0.4746], ["S", "4e", 0.1793, 0.7389, 0.2418], ["S", "4e", 0.3219, 0.2436, 0.5651], ["S", "4e", 0.3984, 0.2503, 0.8744], ["S", "4e", 0.4222, 0.7388, 0.2378]], "relaxed_in": "r²SCAN+rVV10", "starting_structure": "a calculated one from the Materials Project", "slab": {"atoms": 80, "thickness_A": 24.1, "surface_cell": {"a": 5.76, "b": 15.25, "gamma": 90.0}}}, "values": {"surface_energy_J_per_m2": 0.56, "ionisation_energy_eV": 5.17, "electron_affinity_eV": 2.44, "ionisation_energy_hse06_eV": 5.58, "electron_affinity_hse06_eV": 2.13, "gap_at_face_eV": 2.34, "filled_surface_states_above_valence_top_eV": 0.39, "tensile_surface_stress_averaged_over_directions_N_per_m": -0.1, "outer_atoms_move_out_from_slab_middle_A": {"Ba": -0.47, "S": -0.07}}, "ground_state": {"method": "r²SCAN+rVV10", "program": "dft", "energy_above_hull_meV_per_atom": 0, "magnetic_order": "none"}, "run_times": {"this_property": ["The learned potential PET-OMat, first guess at the structure, which DFT may not use (40 atoms): 9 s on 4 vCPUs (Intel Xeon).", "The learned potential PET-OMat, screening and relaxations of candidate slabs, 3 runs (at most 128 atoms): from 1.8 min (1 face) to 18 min (14 faces) on 16 vCPUs (AMD EPYC), summing to 22 min.", "r²SCAN+rVV10 single point, 9 runs: from 7 s (40 atoms, 16 k-points) to 61 s (80 atoms, 8 k-points, cell with vacuum) on 16 vCPUs (AMD EPYC), summing to 4.8 min.", "r²SCAN+rVV10 single point, 4 runs (40 atoms): from 26 s (16 k-points) to 62 s (8 k-points, cell with vacuum) on 4 vCPUs, summing to 3.1 min.", "r²SCAN+rVV10 relaxation in a fixed cell (40 atoms, 6 k-points, cell with vacuum, 5 steps): 1.8 min on 4 vCPUs (Intel Xeon Platinum 8375C).", "r²SCAN+rVV10 relaxation in a fixed cell, 5 runs (6 k-points, cell with vacuum): from 44 s (40 atoms, 9 steps) to 94 s (80 atoms, 8 steps) on 16 vCPUs (AMD EPYC), summing to 5.9 min.", "r²SCAN+rVV10 single point with band energies, 4 runs: from 16 s (40 atoms, 12 k-points, bands at 1 k-point) to 2.5 min (80 atoms, 8 k-points, bands at 18 k-points, cell with vacuum) on 16 vCPUs (AMD EPYC), summing to 7.5 min.", "HSE06 single point with band energies (40 atoms, 9 k-points, bands at 4 k-points): 36 s on 32 vCPUs (AMD EPYC).", "HSE06 single point, 3 runs (40 atoms, 3 k-points, cell with vacuum): 44 to 59 s each on 16 vCPUs (AMD EPYC), summing to 2.6 min.", "Together these used 12 vCPU-hours.", "These runs were for 3 cuts of its faces together."]}}